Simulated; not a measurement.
{"formula": "Hf4TiC5", "space_group": "I4/m", "property": "Raman spectrum", "method": {"name": "harmonic modes at Γ, from force constants by perturbation theory in r²SCAN", "program": "The DFT code, with our own scripts for the modes and their symmetries", "known_error": "In our tests on 8 metals, half of 23 measured Raman lines were met within 2.1%, but three were 13 to 15% off."}, "notes": ["Only a few kinds of bond are examined in naming a mode's motion, so it may also stretch others.", "The lines' areas aren't calculated.", "The k-points can move a metal's low modes far: in our tests a denser mesh raised one by half in one metal, and made a large imaginary one real in another.", "The values leave out spin–orbit coupling."], "caution": "Some of these results are doubtful; see the notes after them.", "structure": {"cell": {"a": 7.248, "c": 4.592}, "sites": [["Hf", "8h", 0.2013, 0.3999, 0], ["Ti", "2a", 0, 0, 0], ["C", "2b", 0, 0, 0.5], ["C", "8h", 0.0987, 0.7049, 0]], "relaxed_in": "r²SCAN", "starting_structure": "a calculated one from the Alexandria database"}, "values": {"lines_allowed_by_symmetry": 10, "strongest_line_cm-1": null, "strongest_line_percent_of_area": null, "strongest_line_efficiency_1e-9_per_cm_per_sr": null, "total_efficiency_1e-9_per_cm_per_sr": null, "lines": [{"frequency_cm-1": 162, "symmetry": "Ag", "kinetic_energy_and_motion": "Hf 100%"}, {"frequency_cm-1": 164, "symmetry": "Bg", "kinetic_energy_and_motion": "Hf 100%"}, {"frequency_cm-1": 171, "symmetry": "Eg", "kinetic_energy_and_motion": "Hf 100%"}, {"frequency_cm-1": 206, "symmetry": "Bg", "kinetic_energy_and_motion": "Hf 100%"}, {"frequency_cm-1": 207, "symmetry": "Ag", "kinetic_energy_and_motion": "Hf 100%"}, {"frequency_cm-1": 526, "symmetry": "Bg", "kinetic_energy_and_motion": "C 100%"}, {"frequency_cm-1": 573, "symmetry": "Eg", "kinetic_energy_and_motion": "C 100%; stretches Hf–C"}, {"frequency_cm-1": 591, "symmetry": "Ag", "kinetic_energy_and_motion": "C 100%; stretches Hf–C"}, {"frequency_cm-1": 593, "symmetry": "Ag", "kinetic_energy_and_motion": "C 100%"}, {"frequency_cm-1": 652, "symmetry": "Bg", "kinetic_energy_and_motion": "C 100%; stretches Hf–C"}], "optical_modes_by_where_symmetry_allows_them": {"Raman": "4Ag + 4Bg + 2Eg", "infrared": "3Au + 5Eu", "neither Raman nor infrared": "2Bu"}}, "ground_state": {"method": "r²SCAN", "program": "dft", "energy_above_hull_meV_per_atom": 34, "magnetic_order": "none"}, "notes_on_the_results": {"notes": ["In r²SCAN the crystal has no gap, so any laser would be in resonance.", "A separate calculation of its harmonic spectrum, by frozen waves, found no imaginary mode at its own wavevectors."]}, "run_times": {"this_property": ["r²SCAN DFPT Γ-point phonons with their ground state (10 atoms, 768 k-points): 11 min on 16 vCPUs (AMD EPYC)."]}}